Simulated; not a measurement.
{"formula": "Cu2O(SeO3)2", "space_group": "Pba2", "property": "band gap under pressure", "method": {"name": "r²SCAN+rVV10, from cells of slightly less and more volume with the shape and atoms relaxed, at 0 K", "program": "dft", "known_error": "In our tests of r²SCAN on nine mostly stiff crystals without moments, the gap's dE/d ln V was on average 1.0 eV from the measured one and its dE/dP 7 meV per GPa, though a soft crystal's error per GPa can be many times that."}, "notes": ["Its molecules, chains or layers are only weakly bound to one another, so the modulus, and any slope per GPa, is rough.", "The remaining notes are on the crystal's structure and ground state.", "r²SCAN binds monovalent Cu in oxides too weakly against divalent Cu and the metal, by about 0.1 eV for each Cu atom in our test against measurement. So it makes Cu₂O unstable against CuO and Cu, though the real one is stable.", "r²SCAN+rVV10 puts Cu's and Ag's filled d levels too high, so such a compound's gap is typically 0.8 to 1.5 eV too narrow, and can close."], "caution": "Some of these results are doubtful; see the notes after them.", "values": {"gap_slope_with_pressure_meV_per_GPa": 8.7, "gap_slope_with_log_volume_eV": -0.31, "least_direct_gap_slope_with_log_volume_eV": -0.35, "hydrostatic_bulk_modulus_GPa": 36.2}, "structure": {"cell": {"a": 6.612, "b": 10.934, "c": 3.7}, "sites": [["Cu", "4c", 0.1839, 0.0654, 0], ["Se", "4c", 0.1012, 0.328, 0.2804], ["O", "2a", 0, 0, 0.6948], ["O", "4c", 0.0348, 0.2081, -0.0038], ["O", "4c", 0.1437, 0.6238, 0.3619], ["O", "4c", 0.1681, 0.426, 0.9408]], "relaxed_in": "r²SCAN+rVV10", "starting_structure": "a guess, made by putting other elements into another crystal's structure, and relaxing or resizing it with learned potentials"}, "ground_state": {"method": "r²SCAN+rVV10", "program": "dft", "energy_above_hull_meV_per_atom": 111, "band_gap_eV": 0.64, "magnetic_order": "none"}, "notes_on_the_results": {"notes": ["With 2% less and more volume (steps of 0.02 in ln V), and the shape and atoms relaxed, the pressure changes by +0.78 and −0.66 GPa, which is a bulk modulus of 36.2 GPa. Each 1% of volume changes a by 0.34%, b by −0.02% and c by 0.68%.", "The r²SCAN+rVV10 gap changes by +6 meV when squeezed and by −6 meV when stretched, so dE/d ln V is −0.31 eV and dE/dP is 8.7 meV per GPa.", "The least direct gap changes by +7 meV when squeezed and by −7 meV when stretched, so its dE/d ln V is −0.35 eV and its dE/dP is 9.6 meV per GPa.", "A slope of under 1 eV in the volume is within the method's error, so even its sign is unsure."]}, "run_times": {"this_property": ["r²SCAN+rVV10 relaxation in a fixed cell, 6 runs (22 atoms, 150 k-points): from 11 s (1 step) to 1.7 min (5 steps) on 16 vCPUs, summing to 3.9 min.", "r²SCAN+rVV10 single point with band energies, 3 runs (22 atoms, bands at 39 k-points): from 9 s (96 k-points) to 10 s (135 k-points) on 16 vCPUs (AMD EPYC), summing to 29 s.", "Together these used 70 vCPU-minutes."]}}